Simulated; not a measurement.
{"formula": "Ba3Sr4O7", "space_group": "Immm", "property": "refractive index and optical absorption", "method": {"name": "r²SCAN by independent particles, moved to HSE06's gap, without excitons, local fields, phonons or spin–orbit coupling", "program": "dft", "known_error": "In our tests on 54 crystals with direct gaps over 1.2 eV, it missed the refractive index measured below the gap by 3% on average, while Abbe numbers were about a quarter too high, and absorption near the edge was often only half the measured."}, "notes": ["The onsets share the error of HSE06's gap. In our tests on 150 semiconductors to which it gave 1 to 4 eV, HSE06 missed the measured gap by 0.3 eV on average, and was up to about 1 eV too narrow in ionic ones.", "Coordinates of k are in the reciprocal axes of the conventional cell.", "The remaining notes are on the crystal's structure and ground state.", "The gap in r²SCAN is typically 20 to 30% too narrow, by our tests."], "caution": "Some of these results are doubtful; see the notes after them.", "structure": {"cell": {"a": 3.763, "b": 5.337, "c": 26.465}, "sites": [["Ba", "2a", 0, 0, 0], ["Ba", "4i", 0, 0, 0.1451], ["Sr", "4i", 0, 0, 0.2852], ["Sr", "4i", 0, 0, 0.4282], ["O", "2d", 0.5, 0, 0.5], ["O", "4j", 0.5, 0, 0.0735], ["O", "4j", 0.5, 0, 0.2221], ["O", "4j", 0.5, 0, 0.3596]], "relaxed_in": "r²SCAN", "starting_structure": "a calculated one from the Materials Project"}, "values": {"refractive_index_at_long_wavelengths": 1.87, "electronic_permittivity": 3.51, "refractive_index_at_589_nm": 1.91, "birefringence_at_long_wavelengths": 0.004, "birefringence_at_589_nm": 0.005, "abbe_number": 32, "onset_of_direct_absorption_at_1_per_μm_eV": 4.17, "onset_above_band_gap_eV": 0.31, "onset_of_direct_absorption_at_10_per_μm_eV": 5.01, "direct_absorption_at_589_nm_per_μm": 0, "efficiency_of_an_ideal_solar_cell_0.5_μm_thick_by_direct_absorption_percent": 0.0}, "ground_state": {"method": "r²SCAN", "program": "dft", "energy_above_hull_meV_per_atom": 36, "magnetic_order": "none"}, "notes_on_the_results": {"notes": ["Every transition is moved up by 0.99 eV, which makes the least direct gap 3.87 eV, as in HSE06. That is also its band gap, to within 0.02 eV.", "The transition across r²SCAN's least direct gap, at the zone-boundary point k = (0.5, 0, 0.5), is weak: its Kane energy 2|p|²/m is 0.12 eV, as a mean over polarisations (0.30 along a, 0.00 along b and 0.06 along c). The first transition at that point whose mean Kane energy is 1 eV or more lies 1.23 eV higher.", "Some polarisation reaches 1 per μm at 3.98 eV, and at 4.21 eV all of them do, a spread of 0.23 eV. By axis, it is first reached at 4.21 eV along a, 3.98 eV along b and 4.20 eV along c.", "Up to 11 eV, the mean ε₂, smoothed, has a peak of 4.3 at 10.5 eV.", "Spin–orbit coupling, which is left out, narrows the band gap by 0.06 eV, and may move the onsets by as much."]}, "run_times": {"this_property": ["HSE06 single point with band energies (14 atoms, 49 k-points, bands at 3 k-points): 84 s on 16 vCPUs (AMD EPYC).", "r²SCAN single point with independent-particle optics, 2 runs (14 atoms, 80 k-points): 18 s (1 k-point for the optics, 61 empty bands) and 6.2 min (88 empty bands) on 4 vCPUs (AMD EPYC).", "Together these used 48 vCPU-minutes."]}}